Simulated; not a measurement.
{"formula": "GaTaO4", "space_group": "C2/m", "property": "Seebeck coefficient against doping and temperature", "of": {"carriers": "holes"}, "method": {"name": "Boltzmann equation at a constant relaxation time, on r²SCAN's bands with spin–orbit coupling", "program": "The DFT code and BoltzTraP2 26.3.1", "known_error": "In our only tests with gaps over 1 eV in r²SCAN, on three oxides and TiCoSb, whose gaps reach 2.2 eV, it fell short of all 14 measured coefficients, typically by a third."}, "notes": ["BoltzTraP2 interpolated the bands from 141 k-points that symmetry leaves distinct, and misses further points near the edges by about 2 meV.", "Each mass is that of one parabolic band with as many holes and the same conductivity or Seebeck coefficient.", "The values without an axis are for grains of all orientations side by side. In so low a symmetry the axes are the conductivity's principal ones, which are found anew at each doping and temperature.", "While one sign of carrier conducts, the coefficient depends on how the relaxation time changes with energy, and not on its length. The second set of values has scattering in proportion to the density of states, which in doped crystals missed measurements by more, nearly always falling short, and sometimes had the wrong sign.", "Doping only moves the Fermi level in the static crystal's bands, which is crude at 10²¹ per cm³. Phonon drag and polarons are left out, and whether the crystal can be so doped or so heated isn't calculated.", "The remaining notes are on the crystal's structure and ground state.", "In a wide-gap oxide of Ti, V, Nb, Ta, Mo or W, the gap in r²SCAN is typically 0 to 15% below the measured edge of absorption, by our tests."], "caution": "Some of these results are doubtful; see the notes after them.", "structure": {"cell": {"a": 12.487, "b": 3.753, "c": 6.683, "beta": 106.94}, "sites": [["Ga", "4i", 0.0938, 0, 0.1951], ["Ta", "4i", 0.1911, 0, 0.769], ["O", "4i", 0.0647, 0, 0.8818], ["O", "4i", 0.1259, 0, 0.4925], ["O", "4i", 0.2722, 0, 0.1543], ["O", "4i", 0.3556, 0, 0.7932]], "relaxed_in": "r²SCAN", "starting_structure": "a calculated one from the Alexandria database"}, "values": {"net_doping_per_cm3": [1e+18, 1e+19, 1e+20, 1e+21], "seebeck_coefficient_microvolt_per_K": {"300 K": [815, 617, 419, 220], "600 K": [861, 663, 465, 266], "900 K": [899, 701, 503, 305]}, "seebeck_coefficient_with_scattering_by_density_of_states_microvolt_per_K": {"300 K": [790, 592, 395, 208], "600 K": [890, 692, 494, 299], "900 K": [939, 741, 543, 346]}, "seebeck_coefficient_by_axis_microvolt_per_K": {"best conducting": {"300 K": [812, 613, 415, 215], "600 K": [840, 641, 443, 242], "900 K": [926, 728, 530, 333]}, "second": {"300 K": [814, 616, 418, 220], "600 K": [878, 680, 482, 284], "900 K": [865, 667, 468, 269]}, "third": {"300 K": [826, 628, 429, 230], "600 K": [878, 680, 481, 283], "900 K": [910, 711, 513, 314]}}, "conductivity_over_relaxation_time_1e18_per_ohm_m_s": {"300 K": [0.0023, 0.023, 0.23, 2.2], "600 K": [0.0016, 0.016, 0.16, 1.5], "900 K": [0.0013, 0.013, 0.13, 1.3]}, "conductivity_over_relaxation_time_by_axis_1e18_per_ohm_m_s": {"best conducting": {"300 K": [0.0033, 0.033, 0.33, 3.1], "600 K": [0.0021, 0.021, 0.21, 2.0], "900 K": [0.0016, 0.016, 0.16, 1.5]}, "second": {"300 K": [0.0023, 0.023, 0.23, 2.1], "600 K": [0.0017, 0.017, 0.17, 1.6], "900 K": [0.0015, 0.015, 0.15, 1.5]}, "third": {"300 K": [0.0014, 0.014, 0.14, 1.3], "600 K": [0.001, 0.011, 0.1, 1.0], "900 K": [0.00095, 0.0095, 0.095, 0.94]}}, "fermi_level_below_the_valence_band_top_eV": {"300 K": [-0.19, -0.13, -0.07, -0.01], "600 K": [-0.43, -0.32, -0.2, -0.07], "900 K": [-0.68, -0.51, -0.33, -0.14]}, "conductivity_mass_in_electron_masses": {"300 K": [12, 12, 12, 13], "600 K": [18, 18, 18, 18], "900 K": [21, 21, 21, 21]}, "seebeck_mass_in_electron_masses": {"300 K": [12, 12, 12, 11], "600 K": [8.6, 8.6, 8.6, 8.3], "900 K": [7.7, 7.7, 7.7, 7.6]}, "highest_power_factor_over_relaxation_time_1e10_W_per_m_K2_s": {"300 K": 11, "600 K": 11, "900 K": 12}, "doping_at_that_power_factor_per_cm3": {"300 K": 1e+21, "600 K": 1e+21, "900 K": 1e+21}, "seebeck_coefficient_at_that_power_factor_microvolt_per_K": {"300 K": 220, "600 K": 266, "900 K": 305}, "gap_of_these_bands_eV": 4.26}, "ground_state": {"method": "r²SCAN", "program": "dft", "energy_above_hull_meV_per_atom": 58, "magnetic_order": "none"}, "notes_on_the_results": {"notes": ["The holes are so heavy that they may hop rather than move in bands, which the calculation assumes.", "The bands have a gap of 4.26 eV, against a gap of 4.27 eV without spin–orbit coupling.", "Within 0.3 eV of their top, the valence bands have maxima at a point near k = (0.99, 0.16, −0.5) (2 valleys), at a point near k = (0, 0.5, 0.5) (2 valleys, 0.01 eV lower), at the zone-boundary point k = (0.5, 0.5, −0.5) (2 valleys, 0.09 eV lower) and at a point near k = (1, 0.37, −0.5) (2 valleys, 0.27 eV lower). Here k is in the reciprocal axes of the conventional cell. Valleys with a barrier of under 15 meV between them count as one.", "The highest power factor is sought among the dopings of 10¹⁷ to 10²¹ per cm³ that give the coefficient the carriers' own sign, and leave the Fermi level within 0.5 eV of the gap. At 300, 600 and 900 K it is still rising at one of those limits.", "The remaining notes are on the crystal's structure and ground state.", "The crystal lies 58 meV per atom above another structure of this formula, one built by analogy with a form of InTaO₄, in space group P2/c."]}, "run_times": {"this_property": ["r²SCAN+SOC single point with band energies, 2 runs (12 atoms, 72 k-points): 14 s (bands at 72 k-points) and 18 s (bands at 109 k-points) on 16 vCPUs (AMD EPYC).", "BoltzTraP2, band interpolation and Boltzmann transport (12 atoms, 10 bands, 141 irreducible k-points): 4 s on 4 vCPUs (Intel Xeon).", "BoltzTraP2, band interpolation and search for valleys (12 atoms, 10 bands, 141 irreducible k-points): 3 s on 4 vCPUs (Intel Xeon).", "Together these used 9.0 vCPU-minutes."]}}